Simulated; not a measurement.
{"formula": "LiUI4Cl2", "space_group": "C2", "property": "effective masses", "method": {"name": "r²SCAN+rVV10 without spin–orbit coupling or phonons, as the bare bands' conductivity masses, averaged over each edge's carriers at 300 K", "program": "The DFT code and BoltzTraP2 26.3.1"}, "notes": ["A carrier's mass is the harmonic mean over directions.", "The distance to the next band is the least at one k-point, among the states within 0.1 eV of the edge.", "The moments are held in their order, which a real crystal may have lost at 300 K. Another order, even of nearly the same energy, can halve or double a heavy mass.", "Values are capped at 50 mₑ. A heavier mass is only rough, and the interpolation's noise can make it far too light.", "In reality an actinide's 5f bands are much changed by spin–orbit coupling and by correlation, which are left out, so the figures for any edge that is made of them are only a rough guide.", "The remaining notes are on the crystal's structure and ground state.", "A partly filled 5f shell has several states in r²SCAN, and a calculation can end in one that is up to 0.1 eV per atom above the lowest, with another gap and another ranking of the magnetic orders.", "The ground state's moments on uranium are the spins alone, without the orbital moments that spin–orbit coupling brings. The real moments on uranium, and their order, may be quite different, or they may vanish.", "r²SCAN puts the filled 5f levels of uranium too high and the empty ones too low, so the real gap may be much wider than r²SCAN's, as it was by 1.5 to 2 eV in our tests of three dioxides.", "r²SCAN+rVV10 can choose the wrong magnetic order, or give one to a crystal that really has none."], "caution": "Some of these results are doubtful; see the notes after them.", "structure": {"cell": {"a": 6.728, "b": 13.09, "c": 6.842, "beta": 104.86}, "sites": [["Li", "2a", 0, 0, 0], ["U", "2b", 0, 0.1022, 0.5], ["I", "4c", 0.2507, 0.9418, 0.7494], ["I", "4c", 0.2529, 0.2556, 0.7472], ["Cl", "4c", 0.2328, 0.0966, 0.2579]], "relaxed_in": "r²SCAN+rVV10", "starting_structure": "a calculated one, made by putting other elements into a structure from the Materials Project or the Crystallography Open Database and relaxing it with the learned potential PET-OMat"}, "values": {"electron_mass_mₑ": 20, "electron_masses_by_direction_mₑ": {"along b": 9.5, "at 3° from a": 25, "at 3° from the normal to the ab plane": "over 50"}, "electron_density_of_states_mass_mₑ": 17, "effective_density_of_conduction_states_at_300_K_per_cm3": 1.7e+21, "distance_to_the_next_conduction_band_of_its_spin_eV": 0.0, "hole_mass_mₑ": 1.7, "hole_masses_by_direction_mₑ": {"at 4° from [101]": 0.93, "along b": 1.6, "at 5° from [10−1]": 14}, "hole_density_of_states_mass_mₑ": 3.5, "effective_density_of_valence_states_at_300_K_per_cm3": 1.6e+20, "distance_to_the_next_valence_band_of_its_spin_eV": 0.15}, "ground_state": {"method": "r²SCAN+rVV10", "program": "dft", "energy_above_hull_meV_per_atom": 28, "magnetic_order": "antiferromagnetic"}, "notes_on_the_results": {"notes": ["Electrons: 9.51 mₑ along b, 24.9 at 3° from a and 280 at 3° from the normal to the ab plane, with a harmonic mean of 20.2. Their density-of-states mass, with all bands and valleys, is 16.8 mₑ. At the edge's own wavevector, the next band of its spin lies 0.03 eV higher. Among the states within 0.1 eV of the edge, that vertical distance falls to zero.", "The magnetic cell is twice as large as the crystal's primitive cell. That folds the bands, so the next band can be the same one, brought from another wavevector.", "The remaining notes are on the crystal's structure and ground state.", "The crystal's relaxation moved far from the starting structure."], "on_the_method": {"known_error": "We have no test on magnets or on bands as narrow as its electrons', whose masses depend strongly on the functional, and whose real carriers often hop as small polarons."}}, "run_times": {"this_property": ["r²SCAN+rVV10 single point with band energies, 6 runs (16 atoms, 80 k-points, spin-polarised): from 26 s (bands at 1 k-point) to 3.1 min (bands at 265 k-points) on 16 vCPUs, summing to 9.9 min.", "BoltzTraP2, band interpolation and Boltzmann transport (16 atoms, 22 bands, 502 irreducible k-points): 6 s on 4 vCPUs (AMD EPYC).", "Together these used 2.6 vCPU-hours."]}}